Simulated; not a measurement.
{"formula": "AgHg(SO4)2", "space_group": "C2/m", "property": "relaxed structure and formation energy", "method": {"name": "r²SCAN", "program": "dft", "known_error": "On oxides and halides in our tests, it missed measured formation enthalpies by 0.07 eV per atom and volumes by 1% on average. Its competing phases and elements may have used any of our builds. Put on one zero, their energies agreed within 0.13 meV per atom in nine of ten, but about one magnetic run in fifty ended in another state."}, "notes": ["A learned potential took the relaxation's first steps, and DFT finished it. No distortion of lower symmetry was looked for, except any that an order of spins or orbitals brings, so the crystal may be unstable against one.", "The values with spin–orbit coupling rest on a further run, with no atom moved and the spins started along c. All the others leave it out.", "The hull is built from a list of measured and predicted phases of these elements, in the same method. Most of those were relaxed by a learned potential and then loosely by DFT, which in a few left the potential's cell as it was.", "In our tests the cohesive energies of 22 transition metals missed by 0.4 eV per atom on average, and a compound carries its elements' errors in proportion.", "A label such as O1 counts that element's sites, in the structure's order.", "Through its 6 O, Ag shares edges with 2 Hg, and corners with 6 S. Through its 6 O, Hg shares edges with 2 Ag, and corners with 6 S. Through its 4 O, S shares corners with 3 Ag and 3 Hg.", "Our list of phases has no other structure of this formula, so none was compared.", "Its gap is called direct or indirect in the zone of the magnetic cell, which is twice as large as the crystal's primitive cell and folds its bands.", "r²SCAN can choose the wrong magnetic order, or give one to a crystal that really has none."], "caution": "Some of these results are doubtful; see the notes after them.", "structure": {"cell": {"a": 8.442, "b": 5.263, "c": 7.259, "beta": 95.98}, "sites": [["Ag", "2a", 0, 0, 0], ["Hg", "2c", 0, 0, 0.5], ["S", "4i", 0.3695, 0, 0.7572], ["O", "4i", 0.275, 0, 0.5752], ["O", "4i", 0.2815, 0, 0.9166], ["O", "8j", 0.0228, 0.2683, 0.237]], "relaxed_in": "r²SCAN", "before_relaxation": {"source": "a calculated one, made by putting other elements into a structure from the Materials Project or the Crystallography Open Database and relaxing it with the learned potential PET-OMat", "space_group": "C2/m", "cell": {"a": 8.757, "b": 5.339, "c": 7.272, "beta": 94.81}, "sites": [["Ag", "2a", 0, 0, 0], ["Hg", "2c", 0, 0, 0.5], ["S", "4i", 0.3622, 0, 0.7585], ["O", "4i", 0.27, 0, 0.5787], ["O", "4i", 0.2785, 0, 0.9218], ["O", "8j", 0.0318, 0.27, 0.2387]]}}, "values": {"formation_energy_eV_per_atom": -1.053, "energy_above_hull_meV_per_atom": 21, "cohesive_energy_eV_per_atom": 3.72, "band_gap_eV": 0.54, "gap_is_direct": false, "least_direct_gap_eV": 0.63, "density_g_per_cm3": 5.18, "volume_Å3_per_atom": 13.37, "magnetic_order": "antiferromagnetic", "kind_of_order_is_decided_in_this_method": true, "net_moment_μB_per_formula_unit": 0.0, "formation_energy_with_spin_orbit_eV_per_atom": -1.049, "band_gap_with_spin_orbit_eV": 0.52, "dimensions_of_bonding": 3, "is_polar": false, "nearest_neighbours_Å": {"S–O": 1.44, "Ag–O": 2.22, "Hg–O": 2.33}, "neighbours": {"Ag": "6 O (4 at 2.22 and 2 at 2.51 Å) [AgO₆ octahedron, uneven bonds, angles 79 to 101°]", "Hg": "6 O (2 at 2.33 and 4 at 2.40 Å) [HgO₆ octahedron, angles 72 to 108°]", "S": "4 O (1 at 1.44, 1 at 1.47 and 2 at 1.52 Å)", "O1": "1 S at 1.47 Å and 1 Hg at 2.33 Å (S–O–Hg 130°)", "O2": "1 S at 1.44 Å and 1 Ag at 2.51 Å (S–O–Ag 141°)", "O3": "1 S at 1.52 Å, 1 Ag at 2.22 Å and 1 Hg at 2.40 Å"}, "shortest_distances_of_other_pairs_Å": {"Ag–Hg": 3.63}, "lowest_mixture_of_other_formulas": [{"formula": "HgSO4", "space_group": "Pmn2_1", "share_of_atoms": 0.5, "formation_energy_eV_per_atom": -1.135, "structure_is_from": "the Materials Project"}, {"formula": "AgSO4", "space_group": "C2/c", "share_of_atoms": 0.5, "formation_energy_eV_per_atom": -1.013, "structure_is_from": "the Materials Project"}], "energy_above_that_mixture_meV_per_atom": 21}, "notes_on_the_results": {"notes": ["The formation energy is relative to fcc Ag, solid Hg, orthorhombic S₈ and O₂ molecules.", "Without a U, the gap in r²SCAN of a compound with moments on an open d shell can be several times too narrow."]}, "run_times": {"relaxation_and_ground_state": ["The learned potential PET-MAD, first guess at the structure, which DFT may not use (12 atoms): 13 s on 4 vCPUs (AMD EPYC).", "r²SCAN single point, 8 runs (12 atoms): from 9 s (75 k-points, light settings) to 25 s (64 k-points, spin-polarised) on 4 vCPUs (Intel Xeon), summing to 2.3 min.", "r²SCAN single point, 8 runs (spin-polarised): from 3 s (24 atoms, 45 k-points, light settings) to 35 s (24 atoms, 144 k-points) on 16 vCPUs, summing to 1.8 min.", "r²SCAN relaxation, 2 runs (spin-polarised): 42 s (12 atoms, 240 k-points, 8 steps) and 42 s (24 atoms, 72 k-points, 7 steps) on 16 vCPUs (Intel Xeon).", "r²SCAN single point with band energies, 4 runs (24 atoms, spin-polarised): from 8 s (45 k-points, bands at 13 k-points) to 99 s (144 k-points, bands at 233 k-points) on 16 vCPUs, summing to 3.2 min.", "r²SCAN+SOC single point with band energies (24 atoms, 45 k-points, bands at 13 k-points): 28 s on 16 vCPUs (AMD EPYC).", "Together these used 2.0 vCPU-hours."]}}